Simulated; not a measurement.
{"formula": "ZrRuIrGa", "space_group": "F-43m", "property": "relaxed structure and formation energy", "method": {"name": "r²SCAN", "program": "our DFT code", "known_error": "On alloys and other crystals with few anions or none in our tests, it missed measured formation enthalpies by 0.05 eV per atom and volumes by 1.5% on average. Its competing phases and elements may have used one too. Put on one zero, their energies agreed within 0.13 meV per atom in nine of ten, but about one magnetic run in fifty ended in another state."}, "notes": ["A learned potential took the relaxation's first steps, and DFT finished it. No distortion of lower symmetry was looked for, except any that an order of spins or orbitals brings, so the crystal may be unstable against one.", "The hull is built from a list of measured and predicted phases of these elements, in the same method. Most of those were relaxed by a learned potential and then loosely by DFT, which in a few left the potential's cell as it was.", "In our tests the cohesive energies of 22 transition metals missed by 0.4 eV per atom on average, and a compound carries its elements' errors in proportion.", "Our list of phases has no other structure of this formula, so none was compared."], "caution": "Some of these results are doubtful; see the notes after them.", "structure": {"cell": {"a": 6.285}, "sites": [["Zr", "4a", 0, 0, 0], ["Ru", "4c", 0.25, 0.25, 0.25], ["Ir", "4d", 0.75, 0.75, 0.75], ["Ga", "4b", 0.5, 0.5, 0.5]], "relaxed_in": "r²SCAN", "before_relaxation": {"source": "a calculated one from the Open Quantum Materials Database", "space_group": "F-43m", "cell": {"a": 6.331}, "sites": [["Zr", "4a", 0, 0, 0], ["Ru", "4c", 0.25, 0.25, 0.25], ["Ir", "4d", 0.75, 0.75, 0.75], ["Ga", "4b", 0.5, 0.5, 0.5]]}}, "values": {"formation_energy_eV_per_atom": -0.795, "energy_above_hull_meV_per_atom": 0, "cohesive_energy_eV_per_atom": 6.28, "band_gap_eV": 0.0, "states_at_fermi_level_per_eV_per_atom": 0.03, "unenhanced_sommerfeld_coefficient_mJ_per_K2_per_mol_of_atoms": 0.08, "density_g_per_cm3": 12.15, "volume_Å3_per_atom": 15.52, "magnetic_order": "none", "formation_energy_with_spin_orbit_eV_per_atom": -0.784, "band_gap_with_spin_orbit_eV": 0.0, "states_at_fermi_level_with_spin_orbit_per_eV_per_atom": null, "dimensions_of_bonding": 3, "is_polar": false, "nearest_neighbours_Å": {"Ru–Ga": 2.72, "Zr–Ir": 2.72, "Zr–Ru": 2.72}, "neighbours": {"Zr": "4 Ru at 2.72 Å, 4 Ir at 2.72 Å and 6 Ga at 3.14 Å", "Ru": "4 Zr at 2.72 Å, 4 Ga at 2.72 Å and 6 Ir at 3.14 Å", "Ir": "4 Zr at 2.72 Å, 4 Ga at 2.72 Å and 6 Ru at 3.14 Å", "Ga": "4 Ru at 2.72 Å, 4 Ir at 2.72 Å and 6 Zr at 3.14 Å"}, "lowest_mixture_of_other_formulas": [{"formula": "ZrRu3Ga2", "space_group": "P-3m1", "share_of_atoms": 0.386, "formation_energy_eV_per_atom": -0.549, "structure_is_by_analogy": true}, {"formula": "Zr2Ir5Ga", "space_group": "Pbam", "share_of_atoms": 0.286, "formation_energy_eV_per_atom": -0.852, "structure_is_by_analogy": true}, {"formula": "ZrIrGa", "space_group": "P-62m", "share_of_atoms": 0.214, "formation_energy_eV_per_atom": -0.932, "structure_is_by_analogy": true}, {"formula": "Zr3Ru4Ga", "space_group": "R-3m", "share_of_atoms": 0.114, "formation_energy_eV_per_atom": -0.683, "structure_is_by_analogy": true}], "energy_above_that_mixture_meV_per_atom": -62}, "notes_on_the_results": {"notes": ["The values with spin–orbit coupling rest on a further run, with no atom moved. All the others leave it out. In our tests on six compounds, our DFT code and VASP differed by 0.01 eV per atom on average in the coupling's effect on the formation energy. The states vary steeply with energy near the Fermi level, so their average can be far from the density at that level itself.", "The states at the Fermi level are averaged over about 0.1 eV. Its bands overlap so little that this average may be what gives it most of them, so they and the Sommerfeld coefficient are only rough.", "The formation energy is relative to ω-Zr (lower in r²SCAN than its usual form), hcp Ru, fcc Ir and α-Ga.", "The relaxed crystal is itself among the listed phases, one from Alexandria.", "No lower state came from starting with parallel spins.", "It has no gap, as the valence and conduction bands overlap, by at least 0.13 eV.", "With spin–orbit coupling it has no gap, as the valence and conduction bands touch. Without it there is none, as they overlap by at least 0.13 eV.", "Its bands, in r²SCAN, touch or overlap only slightly, and that functional can close a real gap."]}, "run_times": {"relaxation_and_ground_state": ["The learned potential PET-MAD, first guess at the structure, which DFT may not use (4 atoms): 14 s on 4 vCPUs (AMD EPYC).", "Our DFT code, r²SCAN single point, 4 runs (4 atoms): from 4 s (8×8×8 k-mesh, light settings) to 7 s (8×8×8 k-mesh, spin-polarised, light settings) on 4 vCPUs (AMD EPYC), summing to 23 s.", "Our DFT code, r²SCAN relaxation, 2 runs (4 atoms, 4 steps): 12 s (9×9×9 k-mesh) and 15 s (15×15×15 k-mesh) on 4 vCPUs (AMD EPYC).", "Our DFT code, r²SCAN single point with band energies, 3 runs (4 atoms, 9×9×9 k-mesh): from 8 s (bands at 11 k-points) to 26 s (bands at 376 k-points) on 4 vCPUs (AMD EPYC), summing to 45 s.", "Our DFT code, r²SCAN single point with density of states (4 atoms, 13×13×13 k-mesh): 9 s on 4 vCPUs (AMD EPYC).", "Our DFT code, r²SCAN+SOC single point with density of states (4 atoms, 13×13×13 k-mesh): 15 s on 16 vCPUs (AMD EPYC).", "Our DFT code, r²SCAN+SOC single point with band energies (4 atoms, 13×13×13 k-mesh, bands at 7 k-points): 24 s on 4 vCPUs (AMD EPYC).", "Together these used 13 vCPU-minutes."]}}